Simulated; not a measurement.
{"formula": "La2MgZnS5", "space_group": "Cmc2_1", "property": "lattice thermal conductivity", "of": {"temperature_K": 300}, "method": {"name": "the phonons' Boltzmann equation with three-phonon, four-phonon and isotope scattering, and wave-like tunnelling between branches, on forces from r²SCAN", "program": "The DFT code, phono3py 4.13 and FourPhonon 1.3, with our own scripts for the force constants", "known_error": "In our test of r²SCAN near 300 K on 44 crystals that are bonded in three dimensions, it lay typically 13% above single crystals' measured values and 50% above polycrystals', and one in ten was off by a factor of 2."}, "notes": ["The crystal is taken as perfectly ordered, and any mixing of its elements on one kind of site, as in a solid solution, would usually lower the conductivity, and greatly if their masses differ widely.", "The conductivity is a mean over directions, for the perfect lattice as it is at 0 K, whether or not that survives to this temperature.", "The force constants were fitted to the forces in 78 randomly displaced supercells, with Born charges found by perturbation theory with r²SCAN.", "The strongest bonds set the cubic forces' share, which says little of a loosely held atom.", "The carriers' medians are weighted by the heat that each mode carries, and that of the free path needn't be the product of the other two. These medians follow whichever modes still carry the heat, so more scattering can raise them.", "Branches are counted from the lowest at each wavevector.", "The phonons' mesh has 390 wavevectors, and a listed mode's share of the heat is that of all its equivalent wavevectors together. The modes nearest Γ also stand for the longer waves that the mesh misses, so their shares, and those of the lowest frequencies, depend on the mesh.", "Tunnelling between branches is in the conductivity, and is left out of the shares of the heat and of the medians.", "An element's sites are numbered in the order in which the structure lists them.", "Wavevectors q are in the reciprocal axes of the conventional cell.", "The remaining notes are on the crystal's structure and ground state.", "The gap in r²SCAN is typically 20 to 30% too narrow, by our tests."], "values": {"conductivity_W_per_m_K": 2.4, "conductivity_by_axis_W_per_m_K": {"a": 3.3, "b": 2.0, "c": 2.0}, "isotopically_pure_conductivity_W_per_m_K": 2.4, "conductivity_in_100_nm_grains_W_per_m_K": 1.7, "conductivity_by_axis_within_one_100_nm_grain_W_per_m_K": {"a": 2.5, "b": 1.4, "c": 1.3}, "frequency_below_which_heat_is_carried_in_100_nm_grains_cm-1": {"50%": 56, "90%": 138}, "percent_of_heat_by_the_lowest_three_branches_in_100_nm_grains": 57, "lattice_thermal_diffusivity_mm2_per_s": 1.4, "isochoric_heat_capacity_MJ_per_m3_K": 1.78, "heat_carriers": {"median_free_path_nm": 36, "median_speed_km_per_s": 2.7, "median_lifetime_ps": 11, "percent_of_heat_capacity_that_carries_half_the_heat": 0.5}, "frequency_below_which_heat_is_carried_cm-1": {"50%": 47, "90%": 122}, "percent_of_heat_by_frequency_cm-1": {"0 to 20": 9, "20 to 40": 32, "40 to 60": 26, "60 to 80": 13, "80 to 100": 5, "100 to 120": 4, "120 to 140": 4, "140 to 160": 1, "over 160": 5}, "percent_of_heat_by_branch": {"1": 21, "2": 23, "3": 24, "4": 4, "5": 5, "6": 2, "7 to 54": 21}, "modes_that_carry_the_most_heat": [{"branch": 3, "at": "q = (1/13, 0, 0)", "equivalent_wavevectors": 2, "frequency_cm-1": 37, "speed_km_per_s": 5.7, "lifetime_ps": 30, "percent_of_heat": 4.7}, {"branch": 2, "at": "q = (1/13, 0, 1/5)", "equivalent_wavevectors": 4, "frequency_cm-1": 26, "speed_km_per_s": 2.8, "lifetime_ps": 68, "percent_of_heat": 4.4}, {"branch": 3, "at": "q = (0, 0, 1/5)", "equivalent_wavevectors": 2, "frequency_cm-1": 29, "speed_km_per_s": 5.0, "lifetime_ps": 37, "percent_of_heat": 3.7}, {"branch": 3, "at": "q = (1/13, 1/3, 0)", "equivalent_wavevectors": 4, "frequency_cm-1": 49, "speed_km_per_s": 5.1, "lifetime_ps": 15, "percent_of_heat": 3.1}, {"branch": 3, "at": "q = (0, 1/3, 1/5)", "equivalent_wavevectors": 4, "frequency_cm-1": 44, "speed_km_per_s": 4.7, "lifetime_ps": 17, "percent_of_heat": 3.0}, {"branch": 3, "at": "q = (0, 1/3, 0)", "equivalent_wavevectors": 2, "frequency_cm-1": 34, "speed_km_per_s": 4.9, "lifetime_ps": 20, "percent_of_heat": 2.4}, {"branch": 3, "at": "q = (1/13, 1/3, 1/5)", "equivalent_wavevectors": 8, "frequency_cm-1": 56, "speed_km_per_s": 4.4, "lifetime_ps": 8.5, "percent_of_heat": 2.3}, {"branch": 2, "at": "q = (0, 1/3, 0)", "equivalent_wavevectors": 2, "frequency_cm-1": 20, "speed_km_per_s": 2.9, "lifetime_ps": 53, "percent_of_heat": 2.3}], "heat_capacity_weighted_anharmonic_linewidth_percent_of_frequency": 2.7, "cubic_forces_at_classical_thermal_displacements_percent_of_harmonic": 18, "four_phonon_percent_of_heat_carrying_phonons_scattering": 5, "tunnelling_percent_of_conductivity": 11}, "structure": {"cell": {"a": 3.962, "b": 16.786, "c": 11.634}, "sites": [["La", "4a", 0, 0.1153, 0], ["La", "4a", 0, 0.1325, 0.3841], ["Mg", "4a", 0, 0.2045, 0.6759], ["Zn", "4a", 0, 0.4448, 0.2333], ["S", "4a", 0, 0.0493, 0.6332], ["S", "4a", 0, 0.2888, 0.0263], ["S", "4a", 0, 0.3123, 0.3279], ["S", "4a", 0, 0.3547, 0.687], ["S", "4a", 0, 0.4968, 0.9119]], "relaxed_in": "r²SCAN", "starting_structure": "a calculated one from the Alexandria database"}, "ground_state": {"method": "r²SCAN", "program": "dft", "energy_above_hull_meV_per_atom": 15, "magnetic_order": "none"}, "notes_on_the_results": {"notes": ["The conductivity would be 5% higher without four-phonon scattering, and unchanged in the relaxation-time approximation.", "Our own correction for the longest sound waves, which phono3py's mesh samples poorly, gives 15% of the conductivity.", "The grains' walls are taken to scatter every phonon. The conductivity in grains includes 0.26 W/(m K) of tunnelling, which was calculated again with the walls' scattering added to the modes' widths. The values by axis within one grain include tunnelling.", "Tunnelling isn't calculated again for the mean values without four-phonon scattering and with one isotope of each element, but is held at 0.26 W/(m K).", "By the fitted force constants, the lowest optical mode at Γ is 60 cm⁻¹, moving the atoms mostly along b, with 75% of its kinetic energy on La (44% on La2 and 31% on La1), 14% on S and 11% on Zn; and the lowest mode of the waves that double the cell, at q = (0, 0, 1/2), is 37 cm⁻¹, moving the atoms mostly along b, with 58% of its kinetic energy on La (31% on La2 and 26% on La1), 25% on S and 13% on Zn. Under 40 cm⁻¹ the fit can be off by tens of cm⁻¹, and can hide a weak instability. A mode can be low because its atoms are heavy, so these shares needn't show which atom is held most loosely.", "A separate calculation of its harmonic spectrum, by frozen waves, found no imaginary mode at its own wavevectors."]}, "run_times": {"this_property": ["Drawing of randomly displaced supercells: 1 s on 4 vCPUs (AMD EPYC).", "r²SCAN single point, 82 runs: from 10 s (72 atoms, 4 k-points) to 53 s (90 atoms, 12 k-points) on 16 vCPUs (AMD EPYC), summing to 27 min.", "r²SCAN DFPT permittivity and Born charges with their ground state (18 atoms, 81 k-points, further k-points of its own for the field's response): 41 s on 16 vCPUs (AMD EPYC).", "phono3py and FourPhonon, phonon Boltzmann transport with three-phonon scattering and randomly sampled four-phonon processes, after a fit of force constants to given forces (18 atoms, 390 three-phonon q-points): 5.2 min on 16 vCPUs (AMD EPYC).", "Together these used 8.6 vCPU-hours."]}}